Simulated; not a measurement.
{"formula": "LiBaBS3", "space_group": "P2_1/c", "property": "relaxed structure and formation energy", "method": {"name": "r²SCAN", "program": "dft", "known_error": "On compounds other than oxides and halides in our tests, it missed measured formation enthalpies by 0.06 eV per atom and volumes by 1.6% on average. Its competing phases and elements may have used any of our builds. Put on one zero, their energies agreed within 0.13 meV per atom in nine of ten, but about one magnetic run in fifty ended in another state."}, "notes": ["A learned potential took the relaxation's first steps, and DFT finished it. No distortion of lower symmetry was looked for, except any that an order of spins or orbitals brings, so the crystal may be unstable against one.", "The hull is built from a list of measured and predicted phases of these elements, in the same method. Most of those were relaxed by a learned potential and then loosely by DFT, which in a few left the potential's cell as it was.", "A label such as S1 counts that element's sites, in the structure's order.", "Our list of phases has no other structure of this formula, so none was compared.", "The gap in r²SCAN is typically 20 to 30% too narrow, by our tests."], "values": {"formation_energy_eV_per_atom": -1.496, "energy_above_hull_meV_per_atom": 0, "cohesive_energy_eV_per_atom": 4.61, "band_gap_eV": 2.48, "gap_is_direct": true, "least_direct_gap_eV": 2.48, "density_g_per_cm3": 3.21, "volume_Å3_per_atom": 21.63, "magnetic_order": "none", "dimensions_of_bonding": 3, "is_polar": false, "nearest_neighbours_Å": {"B–S": 1.82, "Li–S": 2.42, "Ba–S": 3.17}, "neighbours": {"Li": "5 S (4 at 2.42 to 2.55 and 1 at 2.92 Å)", "Ba": "9 S at 3.17 to 3.51 Å", "B": "3 S (2 at 1.82 and 1 at 1.83 Å)", "S1": "1 B at 1.83 Å, 2 Li at 2.47 and 2.48 Å and 3 Ba (1 at 3.28, 1 at 3.45 and 1 at 3.51 Å)", "S2": "1 B at 1.82 Å, 2 Li at 2.42 and 2.92 Å and 3 Ba (1 at 3.17, 1 at 3.28 and 1 at 3.38 Å)", "S3": "1 B at 1.82 Å, 1 Li at 2.55 Å and 3 Ba (1 at 3.22 and 2 at 3.33 Å)"}, "shortest_distances_of_other_pairs_Å": {"Li–B": 2.86, "Ba–B": 3.47, "Li–Li": 3.5, "Li–Ba": 3.78}, "lowest_mixture_of_other_formulas": [{"formula": "Ba7B4S13", "space_group": "C2/c", "share_of_atoms": 0.4, "formation_energy_eV_per_atom": -1.745, "structure_is_from": "the Materials Project"}, {"formula": "BaB2S4", "space_group": "Cc", "share_of_atoms": 0.35, "formation_energy_eV_per_atom": -1.154, "structure_is_from": "the Materials Project"}, {"formula": "Li2S", "space_group": "Fm-3m", "share_of_atoms": 0.25, "formation_energy_eV_per_atom": -1.511, "structure_is_from": "the Materials Project"}], "energy_above_that_mixture_meV_per_atom": -16}, "measured": ["Measured at an unlisted temperature: a = 7.577 Å, b = 8.713 Å, c = 8.687 Å and β = 116.22° (Hiltmann and Krebs, Zeitschrift für anorganische und allgemeine Chemie, 1995; COD 1511441). The relaxed volume is 0.9% larger. In the measured cell, the relaxed fractional coordinates put every atom within 0.03 Å of its measured place.", "Measured: volume 21.44 Å³/atom (diffraction)."], "structure": {"cell": {"a": 7.616, "b": 8.716, "c": 8.715, "beta": 116.16}, "sites": [["Li", "4e", 0.1146, 0.075, 0.2072], ["Ba", "4e", 0.3139, 0.6315, 0.1894], ["B", "4e", 0.2283, 0.1586, 0.9203], ["S", "4e", 0.0138, 0.1556, 0.7112], ["S", "4e", 0.2857, 0.5158, 0.5475], ["S", "4e", 0.3825, 0.1721, 0.4896]], "relaxed_in": "r²SCAN", "before_relaxation": {"source": "a measured one from the Crystallography Open Database", "space_group": "P2_1/c", "cell": {"a": 7.577, "b": 8.713, "c": 8.687, "beta": 116.22}, "sites": [["Li", "4e", 0.1115, 0.074, 0.2042], ["Ba", "4e", 0.3131, 0.632, 0.1873], ["B", "4e", 0.229, 0.1591, 0.9205], ["S", "4e", 0.0142, 0.1569, 0.7108], ["S", "4e", 0.2863, 0.5167, 0.5466], ["S", "4e", 0.3845, 0.1715, 0.4925]]}}, "notes_on_the_results": {"notes": ["Through its 5 S, Li shares a face with 1 Ba, edges with 1 Li, 4 Ba and 2 B, and corners with 2 Li (Li–S–Li 160°), 4 Ba and 1 B. Through its 9 S, Ba shares faces with 1 Li and 2 Ba, edges with 4 Li, 5 Ba and 2 B, and corners with 4 Li, 2 Ba and 5 B. Through its 3 S, B shares edges with 2 Li and 2 Ba, and corners with 1 Li and 5 Ba.", "The formation energy is relative to bcc Li, bcc Ba, α-rhombohedral B and orthorhombic S₈.", "The relaxed crystal is itself among the listed phases, one from the Materials Project, and the Materials Project or the COD lists a sample in its space group.", "No moments survive from a start with parallel spins.", "The band gap is direct, at the zone-boundary point k = (0.5, 0, 0). Here k is in the reciprocal axes of the conventional cell."]}, "run_times": {"relaxation_and_ground_state": ["r²SCAN single point, 2 runs (24 atoms): 8 s (20 k-points, spin-polarised) and 13 s (90 k-points) on 16 vCPUs (AMD EPYC).", "r²SCAN relaxation (24 atoms, 20 k-points, 5 steps): 10 s on 16 vCPUs (AMD EPYC).", "r²SCAN single point with band energies, 2 runs (24 atoms, 20 k-points): 11 s (bands at 17 k-points) and 15 s (bands at 71 k-points) on 16 vCPUs (AMD EPYC).", "Together these used 15 vCPU-minutes."]}}